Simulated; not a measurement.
{"step": "CoCl2* + H* → CoCl* + HCl*", "face": "Co(0001)", "about": "Part of a network of reactions for the thermal atomic layer deposition of Co on itself. The slab was cut from the crystal at rev-vdW-DF2's lattice (a = 2.478, c = 4.003 Å), and is 6.0 Å thick, with its lowest 50% of atoms held. It's a magnet in rev-vdW-DF2, with up to 1.7 μB on an atom, and the learned potentials that proposed its structures take no spin. In rev-vdW-DF2's tests of this slab with Cl, CO and an adatom, a finer k-mesh than the energies' moved an energy of adsorption by up to 0.02 eV (1.2%), a wider cell (where the site was the same) by 0.01 eV (0.7%), and more held layers by 0.02 eV (0.9%), where the percentages are of those energies' mean size. r²SCAN+rVV10 makes the clean slab a stronger magnet than rev-vdW-DF2 does (1.80 μB an atom against 1.67), and can stand apart on it: counted from CH₄ and H₂, it puts a C atom 0.67 eV higher, against at most 0.13 on the pure metals without spin.", "method": "Plane-wave PAW DFT in our DFT code. rev-vdW-DF2 made the structures and vibrations, from starts that learned potentials proposed, and r²SCAN+rVV10, optB88-vdW and RPBE are single points on those structures. optB88-vdW is close kin to rev-vdW-DF2, so their agreement shows little, and RPBE has no dispersion, so it binds large fragments too weakly. A star marks what is adsorbed. Each fragment is alone in its cell on a clean face, where a film that grows is crowded and rough. Energies are electronic, with no zero-point energy unless they say so. The slab is Co64, with its lowest 32 atoms held, in a cell of 0.85 nm² by 22.5 Å, with a dipole correction. Its k-mesh is 2×2 shifted for structures and 3×3 shifted for energies, which are extrapolated from a Gaussian smearing of 0.2 eV. Each energy had a search for lower electronic states. rev-vdW-DF2's also tested for a magnet, and the other methods have spin only where it found one. Reactants and products are each at their lowest found, and apart, from runs that aren't among those timed here. For a metal complex that any cycle doses, a whole silane, H2, O2, O3 and N2O, that is only among the forms in which it lands from the gas.", "search": "The learned potential PET-MAD began 36 scans and 80 guesses with the bonds half made, and refined the lowest.", "known_errors": ["Against 9 binding energies of H, O and small molecules on Ru, Rh and Ir, derived from measurements, the mean absolute error was 0.33 eV (29% of the mean size) in rev-vdW-DF2, 0.49 (43%) in r²SCAN+rVV10, 0.33 (29%) in optB88-vdW and 0.29 (25%) in RPBE. In rev-vdW-DF2, all of them were too strong. RPBE's error is mostly that of NH₃ and two alkanes, which it binds too weakly or not at all. In rev-vdW-DF2, 7 differences between them of over 0.2 eV (0.61 on average) were 25% off, and 100% had the right sign. So rev-vdW-DF2 missed our pass mark (0.2 eV and 25%, with differences under 50% off and 85% right in sign). Trends between faces are barely tested. No measured case had a halogen, a precursor or a large ligand, or was on Mo or a compound.", "In all 26 whole reactions that were checked against tabulated enthalpies (of metal halides, carbonyls and RuO₄), all four methods put the way from the gaseous precursor to the film too far uphill, by a mean 1.6 to 1.9 eV a molecule (47% to 57% of the mean size). Their spread doesn't show this error, and how it's shared among the steps is unknown.", "A random 162 steps were searched again on PET-MAD alone, about three times as hard and from another seed. In rev-vdW-DF2 its top was over 0.1 eV lower (about 14% of a typical barrier) in 24, and that much higher in 11. Only 10 of the lower ones were converged saddles that lead to the products, and those were at most 0.5 eV lower.", "As a test of the program alone, VASP made r²SCAN+rVV10 single points on the same structures for 1099 steps of smaller fragments without spin. Its barriers differed from our DFT code's by a mean 0.004 eV (0.6% of their mean size), and by at most 0.03."], "outcome": "Its barrier is unknown, which doesn't show that the step is slow. The search with the potential found no path from these reactants to these products.", "reaction_energy_eV": {"rev-vdW-DF2": 1.87, "r²SCAN+rVV10": 1.92, "optB88-vdW": 1.82, "RPBE": 1.38, "range": "0.54 eV, 31% of their mean size (0.10 eV without RPBE)", "signs": "agree"}, "run_times": ["a search for a fragment's poses with the learned potential PET-MAD (67 atoms): 636 s on 16 vCPUs (Intel Xeon).", "a search for a step's saddles with the learned potential PET-MAD (68 atoms): 696 s on 16 vCPUs (Intel Xeon)."]}